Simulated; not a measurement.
{"formula": "SrMg2GaSi", "space_group": "I4mm", "property": "electric field gradients and quadrupole couplings", "method": {"name": "r²SCAN", "program": "dft", "known_error": "In our tests on 74 crystals, 83 quadrupole couplings of various elements lay typically 10% from the measured ones, and within 25% four times in five, though small ones can be far off."}, "notes": ["The gradients are for atoms at rest. Vzz is the tensor's principal value of largest size. A coupling is the size of eQVzz/h, for the isotope's tabulated quadrupole moment Q (Stone, IAEA, INDC(NDS)-0833, 2021)."], "caution": "Some of these results are doubtful; see the notes after them.", "structure": {"cell": {"a": 4.479, "c": 11.551}, "sites": [["Sr", "2a", 0, 0, 0], ["Mg", "4b", 0, 0.5, 0.2454], ["Ga", "2a", 0, 0, 0.3903], ["Si", "2a", 0, 0, 0.6042]], "relaxed_in": "r²SCAN", "starting_structure": "a calculated one from the Open Quantum Materials Database"}, "values": {"sites": {"Sr": {"Vzz_1e21_V_per_m2": 2.48, "asymmetry": 0.0, "isotope": "87Sr", "quadrupole_coupling_size_MHz": 18.3, "highest_NQR_line_MHz": 3.05}, "Mg": {"Vzz_1e21_V_per_m2": -0.77, "asymmetry": 0.41, "isotope": "25Mg", "quadrupole_coupling_size_MHz": 3.71, "highest_NQR_line_MHz": 1.08}, "Ga": {"Vzz_1e21_V_per_m2": -1.33, "asymmetry": 0.0, "Vzz_axis": "along c (towards a neighbouring Si)", "isotope": "69Ga", "quadrupole_coupling_size_MHz": 5.51, "highest_NQR_line_MHz": 2.75}, "Si": {"Vzz_1e21_V_per_m2": 1.5, "asymmetry": 0.0}}}, "ground_state": {"method": "r²SCAN", "program": "dft", "energy_above_hull_meV_per_atom": 0, "magnetic_order": "none"}, "notes_on_the_results": {"notes": ["By Löwdin's projections, Ga's p orbital along the axis of Vzz holds 0.95 electrons, and the two across it 1.05 each on average. These counts move charge from anions to cations, so they compare only between sites with like neighbours, and to about 0.03 electron. In our tests an imbalance of under 0.2 electron followed the gradient poorly.", "At Sr, Mg and Si, a coarser mesh of k-points may change the gradient by up to a quarter, or by 0.04 × 10²¹ V/m² where it is small."]}, "run_times": {"this_property": ["r²SCAN single point with electric field gradients (5 atoms, 3,888 k-points): 12 s on 16 vCPUs (AMD EPYC).", "r²SCAN single point with electric field gradients (5 atoms, 1,600 k-points): 17 s on 4 vCPUs (AMD EPYC).", "r²SCAN single point (5 atoms, 864 k-points): 21 s on 4 vCPUs (AMD EPYC).", "Together these used 5.7 vCPU-minutes."]}}